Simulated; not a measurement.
{"formula": "Sn4(PO4)3", "space_group": "R3c", "property": "Mössbauer parameters", "of": {"nucleus": "119Sn"}, "method": {"name": "r²SCAN", "program": "dft", "known_error": "In our tests its isomer shifts missed 27 measured ones by 0.12 mm/s on average, and its splittings were typically a quarter off, and too large for tin(II)."}, "notes": ["The parameters are for atoms at rest. Velocities are for the γ ray of 23.87 keV. The splitting has the sign of eQVzz, for the excited level's tabulated quadrupole moment Q of −132 mb (Stone, IAEA, INDC(NDS)-0833, 2021). A site's number counts its element's sites in the structure's order.", "The hyperfine field rests on the calculated magnetic order, leaves out its orbital and dipolar parts, and isn't given as a value. At Sb in Pd₂MnSb it was 15% too large (Phys. Rev. C 13, OSTI 7362589).", "The isomer shift is against CaSnO₃ or SnO₂, from the density at the nucleus by a straight line that is fitted to the measured shifts of 27 sites. How well it ranks similar crystals hasn't been tested.", "Spin–orbit coupling is left out, which can move the gradients at and beside Sn. In our tests it moved some heavy elements' by next to nothing, and Bi's in Bi₂Se₃ by over half.", "The gradients are those of the magnetic state, whose order, uneven filling of the orbitals or slight distortion can give a site a gradient or an asymmetry that the structure's symmetry forbids.", "The remaining notes are on the crystal's structure and ground state.", "Without a U, r²SCAN can turn an insulating oxide or halide with moments into a metal.", "r²SCAN can give a metal moments that are too large, or that the real one lacks, and can choose the wrong order."], "caution": "The crystal's structure or ground state is in some doubt; see the notes after the results.", "values": {"sites": {"Sn1": {"isomer_shift_mm_per_s": 2.93, "quadrupole_splitting_mm_per_s": 2.34, "Vzz_1e21_V_per_m2": -28.3, "asymmetry": 0, "Vzz_axis": "along c", "contact_hyperfine_field_T": null}, "Sn2": {"isomer_shift_mm_per_s": 2.43, "quadrupole_splitting_mm_per_s": 1.85, "Vzz_1e21_V_per_m2": -22.4, "asymmetry": 0.07, "Vzz_axis": "at 52° to its shortest bond (to O)", "contact_hyperfine_field_T": null}}, "mean_isomer_shift_mm_per_s": 2.56}, "structure": {"cell": {"a": 9.563, "c": 24.695}, "sites": [["Sn", "6a", 0, 0, 0], ["Sn", "18b", 0.0682, 0.4855, 0.025], ["P", "18b", 0.1324, 0.3419, 0.2321], ["O", "18b", 0.0258, 0.1891, 0.5511], ["O", "18b", 0.0309, 0.4481, 0.3535], ["O", "18b", 0.1229, 0.4092, 0.9041], ["O", "18b", 0.1323, 0.3446, 0.7868]], "relaxed_in": "r²SCAN", "starting_structure": "a calculated one from the Materials Project"}, "ground_state": {"method": "r²SCAN", "program": "dft", "energy_above_hull_meV_per_atom": 109, "magnetic_order": "ferromagnetic", "kind_of_order_is_decided_in_this_method": false}, "notes_on_the_results": {"notes": ["At Sn1 the calculation gives a contact hyperfine field of +0.2 T, counted as positive along the crystal's net spin moment.", "At Sn2 the calculation gives a contact hyperfine field of +171.5 T, counted as positive along the crystal's net spin moment.", "By Löwdin's projections, Sn1's valence shell holds 1.69 s and 1.33 p electrons, of which the p orbital along the axis of Vzz holds 0.68 electrons, and the two across it 0.33 each on average; Sn2's valence shell holds 1.52 s and 1.37 p electrons, of which the p orbital along the axis of Vzz holds 0.65 electrons, and the two across it 0.36 each on average. These counts move charge from anions to cations, so they compare only between sites with like neighbours, and to about 0.03 electron. In our tests such counts followed large changes of a gradient, but not always those of about 10%. In a few test crystals an s electron was worth about +3.6 mm/s of shift, and a p electron −0.4.", "The remaining notes are on the crystal's structure and ground state.", "Another structure of this formula, one from the Materials Project in space group P6_3, lies 22 meV per atom below the crystal.", "The magnetic order is undecided, since a rougher run with opposed spins, which are slight within the atomic spheres, ended near or below parallel spins and wasn't followed up.", "The ground state's Fermi level lies about 0.1 eV below a gap of about 4.0 eV, with 2 holes between them for every 38 atoms."]}, "run_times": {"this_property": ["r²SCAN single point with electric field gradients, 2 runs (38 atoms, spin-polarised): 2.0 min (108 k-points) and 3.6 min (196 k-points) on 16 vCPUs (Intel Xeon).", "r²SCAN single point (38 atoms, 162 k-points, spin-polarised): 5.6 min on 16 vCPUs (Intel Xeon).", "Together these used 3.0 vCPU-hours."]}}